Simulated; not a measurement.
{"material": "amorphous SiO₂/largely crystalline HfO₂ with an oxide layer of 75% Dy and 25% Gd", "family": "dipole layers between amorphous silica and largely crystalline hafnia", "design": {"dopant": "Gd", "codopant": "Dy", "share": 75}, "added_cations_1e14_per_cm2": {"Dy": 5.44, "Gd": 1.81}, "method": "Learned potentials made this structure. NEP89 quenched the two films, and PET-MAD relaxed them, and then, with every mass set to 25 u, melted the middle of the stack at 5000 K, held it at 3200 K for 4.5 ps, cooled it to 1400 K in 9 ps and then to 100 K, and relaxed it. r²SCAN in VASP at 420 eV (PAW, Γ point, dipole correction) then relaxed it for up to 12 steps, towards 0.12 eV/Å. Atoms tagged 0 stayed where the potentials put them, and those tagged 2 moved as one body. A threshold shift is the vacuum step of a blank, which is the same stack with a layer of HfO₂, less this stack's. The learned potential is poor for open 4f shells, so it melted Y in place of Dy, and only the DFT relaxation tells the two apart. There Dy is trivalent, with its 4f electrons held in the core, so their levels are left out of the gap. The learned potential is poor for open 4f shells, so it melted Y in place of Gd, and only the DFT relaxation tells the two apart. There Gd is trivalent, with its 4f electrons held in the core, so their levels are left out of the gap. Our DFT code has no PAW file of Eu, Gd or Yb with 4f in the core, so VASP calculated these cells. The undoped ones are our DFT code's.", "check_against_measurements": "This method missed its check: for six elements, differences between mean shifts were 0.32 V off, where 0.25 was allowed and predicting no change gives 0.44. That supports a large change's direction, and not its size. The other quantities are unchecked. Measured with Dy alone, in other stacks: about −0.25 V from a 1 nm cap, of which an unknown share reached the interface (Van Elshocht et al., Journal of Vacuum Science and Technology B 27, 209, 2009). Measured with Gd alone, in other stacks: about −0.35 V from a cap of unknown dose, though +0.11 V without the gate's silicon overlayer (Caraveo-Frescas et al., Applied Physics Letters, 2012).", "limits": "There is no silicon channel, gate metal or fixed charge, and the layer was put at the interface by hand. The potentials have no explicit long-range electrostatics. PET-MAD's energies favour large dipoles more than r²SCAN's do, so it probably exaggerates differences between layers. The slab's free faces can set its gap. The melt's height is fixed by an assumed volume for each oxide, which the added thickness mostly repeats.", "note": "This is one small glass. Its step scatters from glass to glass by 0.6 to 1.2 V, depending on the layer, so only the mean of many is a prediction. A state's shares are of its weight inside VASP's PAW spheres, and another division would give other shares.", "caution": "Some of these results are doubtful; see the notes after them.", "zero_of_the_shifts": "The blank only adds HfO₂ to HfO₂, which should shift nothing, yet its vacuum step lies 0.26 ± 0.05 V from that of the stack with no layer, for an unknown cause. So the zero of these shifts is unsure by about that much, and those from the blank were mostly more negative than the measured ones.", "threshold_shift_of_all_cells_V": {"mean": -0.451, "standard_error": 0.075, "cells": 128, "mean_from_the_stack_with_no_layer": -0.186}, "r2SCAN": {"vacuum_step_hafnia_less_silica_eV": -0.797, "slab_gap_eV": 4.349, "highest_filled_state_shares": {"O": 0.94, "Si": 0.0, "Hf": 0.01, "Dy": 0.01, "Gd": 0.03}, "lowest_empty_state_shares": {"O": 0.24, "Si": 0.06, "Hf": 0.62, "Dy": 0.06, "Gd": 0.02}, "threshold_shift_V": -1.589, "largest_force_left_eV_per_angstrom": 0.102, "dopants": {"Dy": {"effective_coordination_number": 4.98, "oxygen_bond_angstrom": 2.224, "share_of_its_oxygens_on_Si": 0.5, "share_of_its_oxygens_on_Hf": 0.65}, "Gd": {"effective_coordination_number": 6.3, "oxygen_bond_angstrom": 2.321, "share_of_its_oxygens_on_Si": 0.5, "share_of_its_oxygens_on_Hf": 0.5}}, "Si_O_Si_bridges": 40, "oxygens_on_one_Si": 16, "O_O_bonds": 0}, "structure_from_the_learned_potentials": {"cell_angstrom": [10.5, 10.5, 29.0], "elements": "O Si Si Si O O O Si O O O Si Si O Si O Si Si Si O Si O O Si O O O Si Si O O O O O Si O O Si O O Si O O O O Si O O Si O O O O Si O Si O O O Si Si O O Si O O O O O O O O Hf O O Hf O O O O Hf O O Hf Hf O Hf O O O Hf O Hf O O O O O Hf O Hf O O O Hf O O Hf O O Hf Hf O O Hf O O O O Hf Hf O O O O Hf O Hf O O Hf O O O Hf O O O Hf O Hf O O Hf O Dy O O O O Dy Dy O Dy O O Gd O O Gd O Dy Dy O", "tags": "11100011111001000110111001011001110001011000001100101011000001110010000121212211121221122211111221212111221211112122221122111122221211222222112111111111111111111111", "positions_angstrom": [[4.126, 2.438, 12.158], [3.587, 3.871, 11.381], [6.502, 7.19, 9.169], [1.159, 3.825, 5.976], [6.919, 7.622, 5.992], [6.469, 1.469, 6.213], [9.804, 4.487, 9.995], [8.124, 4.53, 10.313], [9.286, 1.821, 16.002], [7.652, 1.159, 14.136], [4.485, 6.93, 14.346], [8.874, 3.632, 6.302], [10.361, 4.846, 8.477], [5.332, 0.75, 16.644], [3.841, 4.795, 5.78], [1.033, 4.197, 7.563], [7.846, 0.888, 6.891], [8.216, 1.497, 9.815], [4.331, 9.354, 10.088], [4.77, 3.497, 5.381], [8.552, 5.071, 13.374], [9.82, 1.289, 9.696], [0.606, 9.278, 12.677], [8.081, 8.376, 6.876], [1.217, 0.791, 8.213], [10.122, 5.296, 13.134], [1.856, 8.238, 7.394], [4.516, 0.15, 15.374], [0.357, 0.097, 9.321], [8.982, 2.022, 6.595], [10.392, 9.069, 8.846], [8.418, 3.757, 14.358], [5.407, 8.063, 10.032], [2.563, 5.461, 15.062], [2.26, 1.358, 7.11], [3.602, 4.779, 7.379], [3.718, 9.927, 8.603], [8.854, 2.227, 14.514], [2.317, 4.683, 5.188], [7.703, 3.054, 9.739], [3.102, 1.856, 13.3], [7.567, 8.204, 8.435], [1.594, 2.268, 5.961], [10.159, 4.002, 5.35], [4.715, 6.122, 5.458], [6.066, 3.047, 6.264], [3.892, 5.034, 12.504], [5.078, 0.072, 10.751], [0.318, 7.854, 7.869], [0.245, 6.421, 8.643], [1.26, 0.136, 10.638], [8.157, 9.908, 6.334], [2.545, 0.366, 12.932], [4.162, 3.597, 8.322], [9.951, 1.734, 13.333], [3.98, 5.384, 14.141], [7.372, 3.883, 5.74], [3.384, 2.216, 7.922], [7.768, 0.681, 8.476], [3.17, 9.232, 7.227], [5.41, 7.195, 6.468], [4.318, 3.961, 9.912], [7.319, 5.894, 9.837], [1.899, 9.796, 11.839], [5.585, 6.609, 7.983], [2.811, 0.039, 6.334], [3.07, 8.904, 11.12], [9.612, 7.793, 6.748], [8.996, 4.578, 7.624], [4.389, 8.449, 6.536], [5.712, 3.369, 7.836], [4.315, 1.522, 19.665], [4.227, 10.426, 23.384], [1.985, 6.821, 18.145], [5.699, 10.427, 21.999], [3.039, 10.426, 19.743], [2.934, 8.684, 23.756], [8.22, 6.926, 21.804], [1.018, 8.489, 16.37], [7.058, 8.604, 20.096], [0.523, 1.734, 18.175], [8.223, 3.426, 21.806], [9.601, 8.706, 19.872], [4.227, 3.427, 23.386], [6.811, 5.18, 22.29], [4.583, 7.031, 17.74], [0.531, 5.197, 18.667], [5.694, 6.928, 21.996], [0.128, 1.676, 23.807], [0.128, 8.678, 23.809], [5.863, 1.752, 18.391], [9.937, 6.84, 18.202], [8.469, 3.403, 19.69], [7.042, 10.45, 18.275], [1.855, 5.177, 20.193], [2.974, 10.428, 21.798], [5.375, 8.676, 23.812], [1.857, 8.591, 20.127], [9.479, 3.426, 23.387], [4.323, 5.22, 19.742], [1.561, 5.181, 22.285], [1.782, 1.816, 20.002], [8.042, 4.411, 11.91], [9.621, 5.156, 20.103], [1.564, 1.679, 22.283], [0.443, 6.93, 21.994], [7.224, 6.867, 18.166], [6.814, 1.677, 22.292], [4.501, 3.299, 17.892], [7.037, 1.702, 20.169], [6.073, 8.478, 18.169], [8.492, 6.889, 19.727], [5.699, 3.428, 22.0], [7.107, 5.118, 20.116], [1.563, 8.679, 22.282], [0.448, 10.428, 21.993], [0.126, 5.178, 23.809], [5.372, 5.178, 23.812], [2.046, 3.748, 11.027], [3.221, 3.456, 19.608], [9.477, 6.928, 23.386], [8.225, 10.421, 21.806], [7.159, 3.263, 18.11], [1.5, 1.682, 16.406], [1.755, 10.378, 18.276], [8.487, 10.403, 19.714], [2.972, 3.429, 21.802], [9.482, 10.425, 23.386], [8.185, 5.18, 23.76], [8.188, 1.679, 23.761], [0.545, 8.632, 18.34], [2.932, 5.183, 23.756], [9.565, 1.602, 19.768], [4.752, 4.252, 14.976], [6.813, 8.677, 22.29], [2.968, 6.937, 21.8], [0.447, 3.43, 21.994], [2.936, 1.68, 23.755], [4.224, 6.929, 23.385], [5.376, 1.677, 23.812], [3.325, 6.995, 19.613], [9.751, 10.337, 17.841], [8.185, 8.677, 23.762], [9.197, 10.222, 12.91], [7.953, 0.895, 11.284], [6.12, 0.645, 12.461], [6.663, 8.704, 16.256], [7.648, 6.26, 13.859], [3.912, 1.558, 14.698], [9.95, 3.534, 18.198], [1.097, 10.345, 15.323], [8.025, 10.5, 16.196], [5.357, 10.001, 14.171], [6.443, 7.943, 14.199], [9.496, 9.747, 14.771], [7.519, 9.246, 12.742], [2.967, 3.362, 15.999], [4.348, 8.92, 19.369], [2.002, 2.913, 13.742], [2.941, 7.415, 16.105], [1.95, 3.721, 18.046], [5.876, 5.112, 18.192], [0.389, 3.569, 12.271], [3.306, 9.646, 15.734]]}, "structure_after_r2SCAN": {"cell_angstrom": [10.5, 10.5, 29.0], "elements": "O Si Si Si O O O Si O O O Si Si O Si O Si Si Si O Si O O Si O O O Si Si O O O O O Si O O Si O O Si O O O O Si O O Si O O O O Si O Si O O O Si Si O O Si O O O O O O O O Hf O O Hf O O O O Hf O O Hf Hf O Hf O O O Hf O Hf O O O O O Hf O Hf O O O Hf O O Hf O O Hf Hf O O Hf O O O O Hf Hf O O O O Hf O Hf O O Hf O O O Hf O O O Hf O Hf O O Hf O Dy O O O O Dy Dy O Dy O O Gd O O Gd O Dy Dy O", "tags": "11100011111001000110111001011001110001011000001100101011000001110010000121212211121221122211111221212111221211112122221122111122221211222222112111111111111111111111", "positions_angstrom": [[4.073, 2.252, 11.982], [3.553, 3.723, 11.303], [6.512, 7.173, 9.169], [1.159, 3.825, 5.976], [6.919, 7.622, 5.992], [6.469, 1.469, 6.213], [9.797, 4.469, 9.985], [8.126, 4.517, 10.326], [9.317, 1.48, 15.98], [7.666, 0.981, 14.084], [4.525, 6.696, 14.193], [8.874, 3.632, 6.302], [10.361, 4.846, 8.477], [5.223, 0.407, 16.456], [3.841, 4.795, 5.78], [1.033, 4.197, 7.563], [7.846, 0.888, 6.891], [8.208, 1.503, 9.807], [4.303, 9.282, 10.055], [4.77, 3.497, 5.381], [8.685, 4.888, 13.388], [9.82, 1.349, 9.668], [0.575, 9.059, 12.581], [8.081, 8.376, 6.876], [1.217, 0.791, 8.213], [10.249, 5.05, 13.065], [1.856, 8.238, 7.394], [4.454, -0.134, 15.149], [0.324, 0.114, 9.3], [8.982, 2.022, 6.595], [10.392, 9.069, 8.846], [8.598, 3.517, 14.316], [5.401, 8.021, 10.024], [2.586, 5.17, 14.877], [2.26, 1.358, 7.11], [3.602, 4.779, 7.379], [3.718, 9.927, 8.603], [8.93, 1.961, 14.488], [2.317, 4.683, 5.188], [7.683, 3.049, 9.744], [3.086, 1.627, 13.126], [7.567, 8.204, 8.435], [1.594, 2.268, 5.961], [10.159, 4.002, 5.35], [4.715, 6.122, 5.458], [6.066, 3.047, 6.264], [3.948, 4.821, 12.429], [5.007, -0.018, 10.78], [0.318, 7.854, 7.869], [0.245, 6.421, 8.643], [1.156, 0.1, 10.663], [8.157, 9.908, 6.334], [2.531, 0.131, 12.824], [4.162, 3.597, 8.322], [10.009, 1.427, 13.321], [4.044, 5.144, 14.05], [7.372, 3.883, 5.74], [3.384, 2.216, 7.922], [7.768, 0.681, 8.476], [3.17, 9.232, 7.227], [5.41, 7.195, 6.468], [4.326, 3.943, 9.888], [7.327, 5.89, 9.858], [1.839, 9.619, 11.732], [5.585, 6.609, 7.983], [2.811, 0.039, 6.334], [2.981, 8.756, 10.957], [9.612, 7.793, 6.748], [8.996, 4.578, 7.624], [4.389, 8.449, 6.536], [5.712, 3.369, 7.836], [4.147, 1.14, 19.42], [4.083, 10.053, 23.088], [1.841, 6.47, 17.899], [5.556, 10.054, 21.703], [2.827, 10.091, 19.455], [2.791, 8.31, 23.46], [8.076, 6.552, 21.509], [0.911, 8.162, 16.125], [6.902, 8.224, 19.831], [0.284, 1.383, 17.762], [8.079, 3.053, 21.51], [9.448, 8.325, 19.623], [4.083, 3.053, 23.091], [6.667, 4.806, 21.995], [4.456, 6.681, 17.527], [0.385, 4.852, 18.401], [5.55, 6.554, 21.701], [-0.016, 1.303, 23.511], [-0.016, 8.304, 23.514], [5.715, 1.382, 18.2], [9.793, 6.488, 17.935], [8.329, 3.046, 19.408], [6.878, 10.087, 18.073], [1.703, 4.809, 19.918], [2.83, 10.054, 21.502], [5.231, 8.302, 23.516], [1.701, 8.242, 19.842], [9.335, 3.053, 23.091], [4.157, 4.851, 19.434], [1.417, 4.808, 21.989], [1.633, 1.456, 19.732], [8.051, 4.348, 11.92], [9.473, 4.8, 19.823], [1.42, 1.305, 21.988], [0.299, 6.556, 21.698], [7.073, 6.512, 17.905], [6.67, 1.303, 21.996], [4.353, 2.909, 17.68], [6.905, 1.348, 19.913], [5.927, 8.126, 17.958], [8.347, 6.513, 19.445], [5.555, 3.054, 21.704], [6.964, 4.737, 19.82], [1.42, 8.306, 21.986], [0.304, 10.055, 21.697], [-0.018, 4.805, 23.514], [5.229, 4.805, 23.517], [2.013, 3.636, 10.917], [3.043, 3.077, 19.348], [9.333, 6.554, 23.091], [8.081, 10.047, 21.51], [7.017, 2.868, 17.841], [1.45, 1.323, 16.107], [1.521, 10.047, 17.997], [8.359, 10.025, 19.453], [2.828, 3.056, 21.507], [9.338, 10.051, 23.09], [8.042, 4.806, 23.464], [8.044, 1.306, 23.466], [0.379, 8.269, 18.086], [2.788, 4.81, 23.46], [9.409, 1.231, 19.412], [4.836, 4.053, 14.929], [6.669, 8.304, 21.994], [2.824, 6.563, 21.505], [0.303, 3.056, 21.698], [2.792, 1.306, 23.459], [4.08, 6.555, 23.089], [5.232, 1.303, 23.517], [3.181, 6.627, 19.353], [9.537, 9.893, 17.58], [8.042, 8.303, 23.467], [9.144, 9.999, 12.779], [7.954, 0.848, 11.252], [6.113, 0.565, 12.428], [6.552, 8.385, 16.056], [7.82, 6.077, 13.94], [3.984, 1.326, 14.461], [9.805, 3.208, 17.938], [1.032, 9.975, 15.042], [7.874, 10.173, 16.025], [5.388, 9.749, 14.001], [6.458, 7.69, 14.003], [9.356, 9.434, 14.592], [7.466, 9.089, 12.526], [2.917, 3.065, 15.83], [4.161, 8.603, 19.058], [1.989, 2.686, 13.556], [2.862, 7.128, 15.912], [1.794, 3.388, 17.776], [5.733, 4.741, 17.887], [0.36, 3.293, 12.136], [3.218, 9.378, 15.428]]}, "notes_on_the_results": {"known_limit": "Where our DFT code holds a lanthanide's 4f shell in the core, it uses pslibrary's PAW files with an added f projector. That projector was set by agreement with VASP, so a repeat in VASP isn't wholly independent. "}, "run_times": ["melt and quench of 2 cells with the learned potential PET-MAD, 64 runs (164 atoms): 3,601 to 6,739 s each on 4 vCPUs (AMD EPYC).", "r²SCAN relaxation in VASP, 128 runs (164 atoms): 1,107 to 6,938 s each on 16 vCPUs (AMD EPYC, Intel Xeon).", "HSE06 single point in VASP, 4 runs (164 atoms): 1,391 to 2,169 s each on 16 vCPUs (AMD EPYC, Intel Xeon)."]}